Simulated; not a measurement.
{"formula": "SrZnO2", "space_group": "I-42d", "property": "lattice thermal conductivity", "of": {"temperature_K": 300}, "method": {"name": "harmonic phonons by finite displacements in r²SCAN", "program": "Our DFT code for the forces and phonopy 4.13 for the interpolation, with our own scripts for the force constants and sums", "known_error": "In our tests of r²SCAN, 11 of 136 crystals with a measured structure had an imaginary mode, and in 7 crystals whose lowest mode was at 20i to 73i cm⁻¹, VASP's lay within 9 cm⁻¹ of it."}, "notes": ["Wavevectors q are in the reciprocal axes of the conventional cell.", "The remaining notes are on the crystal's structure and ground state.", "The gap in r²SCAN is typically 20 to 30% too narrow, by our tests."], "caution": "Some of these results are doubtful; see the notes after them.", "structure": {"cell": {"a": 5.712, "c": 6.971}, "sites": [["Sr", "4a", 0, 0, 0], ["Zn", "4b", 0, 0, 0.5], ["O", "8d", 0.3141, 0.25, 0.125]], "relaxed_in": "r²SCAN", "starting_structure": "a calculated one from the Alexandria database"}, "values": {"conductivity_W_per_m_K": null}, "ground_state": {"method": "r²SCAN", "program": "our DFT code", "energy_above_hull_meV_per_atom": 97, "magnetic_order": "none"}, "notes_on_the_results": {"notes": ["No conductivity was calculated, since the Boltzmann equation needs every phonon to be real.", "There are imaginary modes at 2 of the 4 wavevectors that were calculated. The lowest calculated mode is 88i cm⁻¹ at the zone-boundary point q = (0, 0, 1). It has 55% of its kinetic energy on Sr and 40% on O. O moves furthest. So the crystal would distort at 0 K, unless zero-point motion prevents it. Heat can make such a structure stable, which harmonic phonons can't show.", "The remaining notes are on the crystal's structure and ground state.", "The crystal lies 97 meV per atom above another structure of this formula, a measured one (COD 1540012) in space group Pnma."]}, "run_times": {"this_property": ["Our DFT code, r²SCAN single point, 31 runs: from 12 s (8 atoms, 128 k-points) to 36 s (16 atoms, 64 k-points) on 4 vCPUs (Intel Xeon), summing to 14 min.", "Our DFT code, r²SCAN DFPT permittivity and Born charges with their ground state (8 atoms, 5×5×5 k-mesh, further k-points of its own for the field's response): 35 s on 4 vCPUs (Intel Xeon).", "phonopy, phonon spectrum and thermal properties from given force constants (8 atoms): 3 s on 4 vCPUs (AMD EPYC).", "phonopy, phonon density of states from given force constants (8 atoms): 2 s on 4 vCPUs (AMD EPYC).", "Together these used 59 vCPU-minutes."]}}